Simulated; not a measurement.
{"formula": "Mg7Si4O14(OH)2", "space_group": "C2", "property": "a first look at the mean thermal expansion and, from orthorhombic up, each axis's", "method": {"name": "quasi-harmonic phonons in a learned potential, starting from the crystal as relaxed in r²SCAN", "program": "the learned potential PET-OMat", "settings": {"potential": "PET-OMat"}, "run_in": "PET-OMat", "by_quantity": ["bulk modulus: PET-OMat, Reuss's bound at 300 K, on a structure that the potential relaxed and DFT didn't", "Grüneisen parameter: PET-OMat, quasi-harmonic to first order, on a structure that the potential relaxed and DFT didn't, at 300 K", "heat capacity: PET-OMat, quasi-harmonic to first order, at constant pressure, on a structure that the potential relaxed and DFT didn't, at 300 K", "linear thermal expansion: PET-OMat, quasi-harmonic to first order, on a structure that the potential relaxed and DFT didn't, at 300 K; a mean over directions", "mean linear thermal expansion: PET-OMat, quasi-harmonic to first order, on a structure that the potential relaxed and DFT didn't; a mean over directions"], "in_general": "The potential, not DFT, relaxes the crystal, whose phonons are calculated with it pulled and pushed. Grüneisen's relation gives the expansion, at the volume of 0 K. A potential's phonons can change erratically with strain. Which axis expands most is often wrong. The potential gives the forces and stresses. Our own scripts relax the crystal and take its compliance and force constants by finite differences, phonopy interpolates those, and the scripts sum over the modes.", "caveats": ["This first-order formula was chosen here over the full quasi-harmonic one because it matched measured expansions better, and this crystal may have been among those compared.", "Real hydrous wadsleyite has its Mg vacancies mostly on one site, at random, with H on the O beside them. This is an ordered model of it."]}, "values": {"mean_linear_thermal_expansion_at_300_K_by_a_learned_potential_in_10⁻⁶/K": 9.8, "mean_linear_thermal_expansion_from_300_to_1000_K_by_a_learned_potential_in_10⁻⁶/K": 12.1, "mean_Grüneisen_parameter_at_300_K_by_a_learned_potential": 1.29, "thermal_pressure_coefficient_at_300_K_by_a_learned_potential_in_MPa/K": 3.61, "Reuss_bulk_modulus_at_300_K_by_a_learned_potential_in_GPa": "120.4 (and 129.8 at 0 K without vibrations)", "heat_capacity_at_constant_pressure_at_300_K_by_a_learned_potential_in_J/(K·mol_of_atoms)": 16.6, "thermal_expansion_along_a_at_300_K_by_a_learned_potential_in_10⁻⁶/K": null, "thermal_expansion_along_b_at_300_K_by_a_learned_potential_in_10⁻⁶/K": null, "thermal_expansion_along_c_at_300_K_by_a_learned_potential_in_10⁻⁶/K": null}, "structure": {"cell": {"a": 10.192, "b": 11.598, "c": 5.668, "beta": 126.4}, "sites": [["Mg", "2a", 0, 0, 0], ["Mg", "2a", 0, 0.269, 0], ["Mg", "2b", 0, -0.0079, 0.5], ["Mg", "4c", 0.2211, 0.6344, 0.98], ["Mg", "4c", 0.2279, 0.3785, -0.0504], ["H", "4c", 0.0669, 0.1689, 0.4108], ["Si", "4c", 0.1371, 0.5054, 0.382], ["Si", "4c", 0.1341, 0.7612, 0.3888], ["O", "4c", 0.0106, 0.4004, 0.2515], ["O", "4c", 0.0044, 0.869, 0.2533], ["O", "4c", 0.0184, 0.1287, 0.7683], ["O", "4c", 0.0346, 0.6329, 0.2873], ["O", "4c", 0.2489, 0.5073, 0.2595], ["O", "4c", 0.2511, 0.509, 0.7432], ["O", "4c", 0.2414, 0.7544, 0.2642], ["O", "4c", 0.2475, 0.7599, 0.7493]], "relaxed_in": "r²SCAN", "starting_structure": "a guess, made by putting two H in place of one Mg in eight in wadsleyite from the Crystallography Open Database"}, "notes_on_the_results": {"notes": ["Thermal expansion, quasi-harmonic to first order, in the learned potential PET-OMat, which learned PBE. The potential itself relaxed the crystal, to 9.61 Å³ per atom, and every value here is for that structure, which DFT didn't relax. The phonons are on a dense mesh, with the crystal pulled and pushed a little. This tool gives the axes only where the symmetry is clearly orthorhombic or higher. It leaves out electrons, spins, defects, melting and other changes of phase, and any anharmonicity beyond the modes' shift with strain.", "At 300 K the mean linear coefficient is 9.8 × 10⁻⁶/K. The mean coefficient is 3.0 at 100 K, 7.4 at 200 K, 11.1 at 400 K, 11.8 at 500 K, 12.6 at 700 K, 13.0 at 1000 K and 13.2 at 1300 K, and averages 12.1 from 300 to 1000 K. The modes and the stiffness are kept as at 0 K, so a real crystal's coefficient usually rises further when hot.", "At 300 K the coefficient is the mean Grüneisen parameter, 1.29, times the heat capacity, 2.80 J/(K cm³), over three times the bulk modulus, 123.2 GPa by Reuss's bound, all at the volume that zero-point motion gives at 0 K. The first two multiply to the thermal pressure coefficient, by which the pressure rises at fixed volume: 3.61 MPa/K.", "The lowest third of the modes, at 238 cm⁻¹ on average and with 47% of their kinetic energy on O, have a Grüneisen parameter of 1.43, and add 4.9 × 10⁻⁶/K to the mean coefficient. For the middle third (408 cm⁻¹, 62% on O) those are 1.34 and 3.8, and for the highest (953 cm⁻¹, 56% on O) 0.83 and 1.1.", "Zero-point motion changes the static crystal's volume by +1.09%, and warming to 300 K by a further +0.45%. That takes the bulk modulus from the static crystal's 129.8 GPa to 120.4. The heat capacity at 300 K is 16.4 J/(K·mol of atoms) at constant volume, and 16.6 at constant pressure."]}, "run_times": {"this_calculation": ["The learned potential PET-OMat, relaxation (29 atoms): 25 s on 4 vCPUs (AMD EPYC).", "The learned potential PET-OMat, relaxation, and quasi-harmonic phonons in supercells (29-atom unit cell): 6.8 min on 4 vCPUs (AMD EPYC).", "Together these used 29 vCPU-minutes."]}}